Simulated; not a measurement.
{"molecule": "Hf(NCO)3", "what": "The cross section and rate for the ionisation of tris(isocyanato)hafnium by electrons, with its polarisability, in the gas", "formula": "C3HfN3O3", "ligands": {"NCO": "isocyanato"}, "about": "Each species is calculated as one molecule in vacuum, in its lowest form found. Molecules are chosen to fill series, and some have never been made.", "series": ["The ions of M(NCO)3, in the gas", "The ions of HfX3, in the gas", "The ions of Hf(NCO)ₙ, in the gas"], "method": {"structure": "The lowest form found of the neutral, a doublet, from starts that the learned potential OrbMol-v2 proposed. It was relaxed in ωB97X-D3(BJ), in PySCF.", "cross_section": "The binary-encounter-Bethe (BEB) model of Kim and Rudd (Phys. Rev. A 50, 3954), a formula with no fitted constant, on the binding and kinetic energies of Hartree–Fock orbitals from PySCF 2.15.1. Those are in def2-TZVP. The level with the largest share (100%) of the orbital that ωB97X-D3(BJ)'s ion lacks is moved to ωB97M-V's vertical ionisation energy, as is any that lies above that, and the others keep Hartree–Fock's energies, which are often too deep. The rates depend strongly on those levels, so they're rougher than the peak. It's the total over all the ions that a collision gives, but leaves out excitation followed by autoionisation. Orbitals of like energies are listed together. Atoms beyond Ne have that basis uncontracted, and SBKJC core potentials, after Huo and Kim (Chem. Phys. Lett. 319, 576). Ionisation from those cores is left out.", "on_G₀W₀'s_levels": "The same sum, on ωB97X-D3(BJ)'s orbitals in that basis, with their binding energies from PySCF's G₀W₀ (density-fitted, by analytic continuation), and with no level moved. Each estimates a band of the photoelectron spectrum, without spin–orbit coupling, though beyond about 20 eV a real band often breaks up into satellites. Levels that DFT puts deeper than 40 eV only keep DFT's energies, and are marked so. A level's make-up is Löwdin's, in the free atoms' orbitals. Each spin has levels of its own, which only roughly stand for the ion's multiplets.", "dipole_and_polarisability": "ωB97M-V without its VV10 term, in PySCF, with all electrons in x2c-TZVPPall and diffuse functions. The polarisability is the electronic part alone, from the dipole in small static fields."}, "checks_against_measurements": ["On 1 measured peak cross section of a transition metal's compound, BEB on Hartree–Fock's levels is off by 0.30 Å² (2.0%), but that is too few to judge. BEB on G₀W₀'s levels is off by 9.7%.", "The rates, and the cross sections away from the peak, aren't checked.", "On 23 measured first photoelectron bands of transition metals' compounds (mostly closed shells), G₀W₀ is off by a mean of 0.25 eV (2.6%) and at most 0.7 eV, which passes the limit of 5% that was set beforehand. Their deeper levels aren't checked.", "On 16 measured polarisabilities (of hydrides, halides, three metallocenes and OsO4), ωB97M-V is off by a mean of 0.31 Å³ (3.6%), which passes the limit of 6% that was set beforehand, as do its trends. It had no case like this one, so this counts as unchecked."], "vertical_ionisation_energy_eV": {"ωB97M-V": 7.62, "PBE0-D3(BJ)": 7.64, "r²SCAN-D4": 7.65, "B2GP-PLYP-D3(BJ)": 7.57}, "Hartree–Fock_orbitals_[binding_eV,kinetic_eV,electrons]": [[8.8, 25.7, 1, "moved to the ionisation energy"], [12.3, 49.3, 3], [12.6, 48.2, 5], [12.7, 47.9, 4], [17.8, 47.0, 12], [18.6, 56.0, 4], [19.4, 58.9, 2], [20.5, 70.0, 4], [20.9, 62.5, 2], [33.8, 59.8, 6], [40.2, 75.3, 6], [45.1, 44.5, 1], [46.4, 42.9, 5], [82.8, 33.1, 2], [310.5, 435.9, 6], [424.0, 601.8, 6], [561.1, 794.4, 6]], "BEB_cross_section_Å²": {"8 eV": 0.0544, "10 eV": 0.351, "12 eV": 0.612, "15 eV": 1.79, "20 eV": 4.19, "30 eV": 8.98, "50 eV": 13.5, "70 eV": 15.1, "100 eV": 15.4, "200 eV": 13.1, "500 eV": 8.16, "1000 eV": 5.07}, "its_peak": {"eV": 91, "Å²": 15.5}, "BEB_rate_coefficient_for_Maxwellian_electrons_m³_per_s": {"kT = 2 eV": {"value": 4.4e-16, "with_the_methods'_highest_and_lowest_ionisation_energies": [4.3e-16, 4.5e-16]}, "kT = 3 eV": {"value": 2.8e-15, "with_the_methods'_highest_and_lowest_ionisation_energies": [2.8e-15, 2.9e-15]}, "kT = 5 eV": {"value": 1.7e-14, "with_the_methods'_highest_and_lowest_ionisation_energies": [1.7e-14, 1.7e-14]}, "kT = 10 eV": {"value": 9.1e-14, "with_the_methods'_highest_and_lowest_ionisation_energies": [9.1e-14, 9.1e-14]}}, "on_G₀W₀'s_levels": {"G₀W₀_levels_[binding_eV,kinetic_eV,electrons,make-up]": [[7.7, 25.6, 1, "64% Hf 5d, 33% Hf 6s"], [11.4, 52.6, 4, "60% N 2p, 36% O 2p"], [11.7, 51.0, 8, "55% N 2p, 37% O 2p"], [16.1, 48.9, 8, "39% O 2p, 32% C 2p"], [16.2, 46.1, 4, "42% O 2p, 37% C 2p"], [16.4, 53.5, 4, "36% N 2p, 26% O 2p"], [17.1, 63.7, 2, "49% O 2p, 24% N 2p"], [17.9, 70.3, 4, "50% O 2p"], [18.2, 59.0, 2, "36% N 2p, 20% O 2p"], [28.7, 61.3, 6, "44% N 2s, 27% C 2p"], [34.3, 76.5, 6, "55% O 2s"], [42.0, 43.3, 4, "98% Hf 5p", "DFT's"], [42.4, 43.0, 2, "96% Hf 5p", "DFT's"], [74.4, 33.6, 2, "97% Hf 5s", "DFT's"], [283.7, 435.2, 6, "99% C 1s", "DFT's"], [392.7, 601.3, 6, "100% N 1s", "DFT's"], [524.5, 793.7, 6, "100% O 1s", "DFT's"]], "BEB_cross_section_Å²": {"8 eV": 0.0397, "10 eV": 0.328, "12 eV": 0.733, "15 eV": 2.3, "20 eV": 5.61, "30 eV": 11.0, "50 eV": 16.1, "70 eV": 17.7, "100 eV": 17.9, "200 eV": 15.0, "500 eV": 9.23, "1000 eV": 5.71}, "its_peak": {"eV": 87, "Å²": 18.0}, "BEB_rate_coefficient_for_Maxwellian_electrons_m³_per_s": {"kT = 2 eV": 5.1e-16, "kT = 3 eV": 3.5e-15, "kT = 5 eV": 2.1e-14, "kT = 10 eV": 1.1e-13}, "agreement": "Its first level, at 7.71 eV, is 1% above ωB97M-V's vertical ionisation energy without its spin–orbit shift. Its peak is 16% above that on Hartree–Fock's levels, and its rate at kT = 3 eV is 24% above theirs."}, "in_ωB97M-V": {"dipole_moment_D": 0.01, "mean_polarisability_Å³": 17.4}, "atoms_in_ωB97X-D3(BJ)_Å": "Hf 0.000 0.000 0.000; O -0.331 4.376 0.369; C -0.244 3.220 0.270; N -0.153 2.022 0.169; O 2.911 -1.742 -2.809; C 2.140 -1.286 -2.066; N 1.342 -0.814 -1.296; O -2.573 -2.612 2.441; C -1.892 -1.922 1.796; N -1.187 -1.208 1.128", "run_times": ["ωB97X-D3(BJ) relaxations of a neutral species, with its vibrations, and its single points in four functionals and with spin–orbit coupling, and its ions at that structure, its Hartree–Fock orbitals and its dipole in small fields, in PySCF (10 atoms): 2,743 s on 8 vCPUs (Intel Xeon).", "ωB97X-D3(BJ) single points of a neutral and its cation, with the neutral's Hartree–Fock orbitals and G0W0 levels, in PySCF (10 atoms): 149 s on 8 vCPUs (AMD EPYC)."]}